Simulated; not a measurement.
{"material": "amorphous Zn₅₆Sn₂₄Ga₂₀ oxide", "nominal_atomic_percent": {"Ga": 8.55, "O": 57.26, "Sn": 10.26, "Zn": 23.93}, "how_its_cells_were_made": "The learned potential PET-MAD-S 1.6 cooled 6 melts of about 98 atoms (starting temperature 3200 to 3600 K) at 69 to 230 K/ps, with its pressure corrected to DFT's, to 45% of their starting temperature, and then to 300 K in a few ps. VASP, in r²SCAN+rVV10 without spin, then relaxed each glass's atoms and volume at 0 K. Springs kept the hot anions from pairing. So fast a quench leaves more disorder than a real glass has, and the composition may really crystallise or unmix.", "cells": 6, "density": {"method": "The volume that VASP's r²SCAN+rVV10 gave after the learned potential's quench.", "known_error": "It was 4% from the measured density (root mean square) in 45 oxide glasses and dense films.", "g_per_cm3": 5.81}, "thermal_conductivity": {"method": "Calculated by the harmonic theory of Allen and Feldman, in r²SCAN+rVV10 without spin, by our plane-wave PAW DFT code. That relaxed each cell's atoms again at its volume, to 0.003 eV/Å, and found its force constants by perturbation theory, at 500 eV and Γ. They were interpolated to 4×4×4 wavevectors, with the long-ranged forces of the Born charges. A mode's diffusivity sums its couplings to the others by the heat flux, and we gave that sum's delta function a Gaussian's standard deviation of 0.98 to 1.1 meV, which is four spacings of the lower half of the modes. The modes have Bose–Einstein statistics, and the structure is frozen at every temperature. Anharmonicity, the long free paths of sound waves, any electrons' heat and a film's interfaces are left out.", "known_error": "It usually reads low, and it failed its check on films. For about 55 bulk oxide glasses at room temperature, it gave a median 0.8 of the measured value, and 0.65 to 1.1 for eight in ten. About a quarter of those were measured as diffusivities, which we multiplied by our own heat capacities. For 19 oxide and nitride films the median was 0.8 too, but that range was 0.5 to 1.6, and it predicted the changes between one laboratory's films no better than assuming none. In–Zn and In–Ga–Zn oxides read 0.45 to 0.75, and no oxide of Hf or Zr could be checked. Other temperatures are nearly unchecked, and the cold values can be much lower still, as Si₃N₄'s was at 100 K.", "numerical_tests": "In tests on three to fourteen oxide cells each, other k-points, a higher cutoff or HSE06 moved the value at 300 K by under 2%. Twice the atoms moved Al₂O₃'s by 2%, and SiO₂'s by −1 ± 8%. VASP's force constants, with our own sum, agreed within 3% in two cells.", "cautions": ["Some of these results are doubtful; see the notes after them."], "at_300_k_w_per_m_k": 0.799, "its_standard_error_over_the_cells": 0.01, "by_cell_at_300_k_w_per_m_k": {"1": 0.79, "2": 0.834, "3": 0.811, "4": 0.811, "5": 0.808, "6": 0.743}, "thermal_diffusivity_at_300_k_mm2_per_s": 0.305, "by_temperature_w_per_m_k": {"100 K": 0.461, "150 K": 0.6, "200 K": 0.693, "250 K": 0.756, "300 K": 0.799, "400 K": 0.852, "500 K": 0.881, "600 K": 0.898}, "notes_on_the_results": {"cautions": ["In cell 5, some interpolated modes away from Γ are imaginary, and are left out."]}}, "minimum_thermal_conductivity": {"method": "Cahill and Pohl's formula, for comparison, with the speeds of sound from Voigt's averages of VASP's r²SCAN+rVV10 elastic constants. For those a learned potential proposed how the ions follow a strain.", "known_error": "For about 75 oxides and nitrides, the value at 300 K was a median 1.0 times the measured one, and 0.7 to 1.6 for eight in ten. Such cells' Young's moduli average about a fifth under the measured ones, so the speeds are probably a tenth low.", "longitudinal_and_transverse_speeds_km_per_s": [5.22, 2.64], "at_300_k_w_per_m_k": 0.97, "at_high_temperature_w_per_m_k": 1.1}, "thermodynamics": {"method": "Our harmonic sums over the same r²SCAN+rVV10 modes of our DFT code, at constant volume.", "known_error": "They weren't checked against measurements. They leave out anharmonicity, expansion, the glass transition and the configurational entropy.", "heat_capacity_j_per_g_k": {"100 K": 0.204, "150 K": 0.294, "200 K": 0.364, "250 K": 0.415, "300 K": 0.452, "400 K": 0.498, "500 K": 0.525, "600 K": 0.54}, "vibrational_entropy_at_300_k_j_per_k_and_mole_of_atoms": 21.6, "zero_point_energy_mev_per_atom": 63.6}, "vibrations": {"method": "Our sums over the same harmonic r²SCAN+rVV10 modes and Allen–Feldman diffusivities of our DFT code, with the cells pooled. A participation ratio is 1 where all atoms share a mode's energy equally.", "known_error": "They weren't checked against measurements. In four cells of various glasses, VASP's wavenumbers agreed within about 5 cm⁻¹ (root mean square). So small a cell describes the lowest band poorly, and overstates a localised mode's participation ratio.", "columns": ["per cent of the modes", "their mean diffusivity in mm²/s", "per cent of the conductivity at 300 K", "their mean participation ratio at Γ", "per cent of the infrared intensity at Γ, by the Born charges of every cell"], "by_wavenumber_per_cm": {"0 to 50": [1.6, 0.916, 6.2, 0.16, 0.3], "50 to 100": [9.2, 0.448, 17.2, 0.29, 1.3], "100 to 150": [12.4, 0.396, 20.2, 0.34, 2.1], "150 to 200": [10.0, 0.372, 14.9, 0.39, 3.3], "200 to 250": [8.6, 0.315, 10.4, 0.4, 5.3], "250 to 300": [7.9, 0.238, 6.9, 0.38, 7.0], "300 to 350": [6.4, 0.184, 4.1, 0.31, 9.4], "350 to 400": [5.5, 0.184, 3.3, 0.25, 11.9], "400 to 450": [5.7, 0.204, 3.5, 0.22, 13.6], "450 to 500": [5.9, 0.23, 3.8, 0.23, 13.8], "500 to 550": [6.0, 0.216, 3.3, 0.22, 10.1], "550 to 600": [5.9, 0.2, 2.8, 0.21, 7.4], "600 to 650": [4.9, 0.164, 1.7, 0.18, 5.3], "650 to 700": [4.7, 0.139, 1.2, 0.14, 4.6], "700 to 750": [3.3, 0.09, 0.5, 0.08, 3.0], "750 to 800": [1.5, 0.043, 0.1, 0.04, 1.4], "800 to 850": [0.4, 0.03, 0.0, 0.04, 0.3]}}, "dielectric_response": {"method": "Perturbation theory in r²SCAN+rVV10 by our DFT code, on a shifted 2×2×2 mesh, with the ions' part from the harmonic modes at Γ. One soft mode can dominate that part in a cell, so these are medians over every cell.", "known_error": "These weren't themselves checked against measurements. In 356 oxide cells both constants were a median 2% above those of a method in VASP, whose static constant erred by about 25% against measured oxides. That one was 1.6 to 1.8 times too high for five of nine films with much La or Zr, and only 0.4 to 0.6 of the four highest measured constants, those of Nb₂O₅, SrTa₂O₆, LaLuO₃ and a bismuth borate.", "electronic_dielectric_constant": 4.07, "static_dielectric_constant": 13.5, "mean_born_charges_e": {"Ga": 2.92, "O": -2.04, "Sn": 3.91, "Zn": 2.15}}, "notes_on_the_results": {"remarks": ["1 of the 6 melts showed Bragg peaks at first, and ended amorphous only when cooled again, faster."]}, "run_times": ["r²SCAN+rVV10 relaxation, perturbation theory with a field and Allen–Feldman sums in our DFT code, 6 runs (96 to 103 atoms): 552 to 733 s each on 16 vCPUs (AMD EPYC)."]}